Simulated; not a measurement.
{"fragment": "Ir(CH2CHCHCH)", "formula": "IrC4H5", "face": "Ir(100)", "about": "Part of a network of reactions for the thermal atomic layer deposition of Ir on itself. The slab was cut from the crystal at rev-vdW-DF2's lattice (a = 3.859 Å), and is 7.7 Å thick, with its lowest 60% of atoms held. In rev-vdW-DF2 its surface energy is 22% above that of the lowest face that was tried, (111). In rev-vdW-DF2's tests of this slab with Cl, CO and an adatom, a finer k-mesh than the energies' moved an energy of adsorption by up to 0.009 eV (0.5%), a wider cell (where the site was the same) by 0.02 eV (0.9%), and more held layers by 0.06 eV (3.3%), where the percentages are of those energies' mean size. This face is as it was cut. A real clean Ir(100) takes on a denser, nearly hexagonal top layer, which many adsorbates undo, and which wasn't calculated.", "method": "Plane-wave PAW DFT. rev-vdW-DF2 made the structures and vibrations, from starts that learned potentials proposed, and r²SCAN+rVV10, optB88-vdW and RPBE are single points on those structures. optB88-vdW is close kin to rev-vdW-DF2, so their agreement shows little, and RPBE has no dispersion, so it binds large fragments too weakly. A star marks what is adsorbed. Each fragment is alone in its cell on a clean face, where a film that grows is crowded and rough. Energies are electronic, with no zero-point energy unless they say so. The slab is Ir80, with its lowest 48 atoms held, in a cell of 1.19 nm² by 25 Å, with a dipole correction. Its k-mesh is 2×2 shifted for structures and 3×3 shifted for energies, which are extrapolated from a Gaussian smearing of 0.2 eV. Each energy had a search for lower electronic states. rev-vdW-DF2's also tested for a magnet, and the other methods have spin only where it found one. Free molecules and solids were relaxed in rev-vdW-DF2 too, in cells and meshes of their own, and each method has one cutoff for them and the slab. Atoms count as bonded within 1.22 times the sum of their covalent radii plus 0.1 Å, and hollows of different stacking aren't told apart. Wavenumbers are with the slab held still, so by the reduced mass the stretch of a bond to one of its atoms is too low, by up to about half where that atom is much the lighter.", "search": "The learned potential PET-MAD relaxed 112 starts, which were made by docking it at random sites. It then tried 96 changes to the lowest. Another learned potential relaxed 144 more starts. DFT relaxed 6 of the proposed structures. Its state came from none of those searches' starts, but from a second search or a saddle's descent.", "known_errors": ["Against 9 binding energies of H, O and small molecules on Ru, Rh and Ir, derived from measurements, the mean absolute error was 0.33 eV (29% of the mean size) in rev-vdW-DF2, 0.49 (43%) in r²SCAN+rVV10, 0.33 (29%) in optB88-vdW and 0.29 (25%) in RPBE. In rev-vdW-DF2, all of them were too strong. RPBE's error is mostly that of NH₃ and two alkanes, which it binds too weakly or not at all. In rev-vdW-DF2, 7 differences between them of over 0.2 eV (0.61 on average) were 25% off, and 100% had the right sign. So rev-vdW-DF2 missed our pass mark (0.2 eV and 25%, with differences under 50% off and 85% right in sign). Trends between faces are barely tested. No measured case had a halogen, a precursor or a large ligand, or was on Mo or a compound.", "In all 26 whole reactions that were checked against tabulated enthalpies (of metal halides, carbonyls and RuO₄), all four methods put the way from the gaseous precursor to the film too far uphill, by a mean 1.6 to 1.9 eV a molecule (47% to 57% of the mean size). Their spread doesn't show this error, and how it's shared among the steps is unknown.", "A random 75 early fragments were searched again, about three times as hard and from another seed. In rev-vdW-DF2 that found a state over 0.1 eV lower (3% of a mean formation energy) in 6 of them, by at most 0.8 eV. The larger ones among them had had about 50 to 65 starts on PET-MAD, where later ones have 112."], "first_starts_that_became_something_else_on_PET-MAD": {"Ir(CH2CCHCH)* + H*": 3, "Ir(CHCHCHCH)* + H*": 2, "IrH(CH2CHCHC)*": 1, "Ir(CH2CHCCH)* + H*": 1}, "formation_energy_eV": {"reaction": "Ir(solid) + 4 CH4(g) → Ir(CH2CHCHCH)* + 5.5 H2(g)", "rev-vdW-DF2": 3.13, "r²SCAN+rVV10": 3.37, "optB88-vdW": 3.15, "RPBE": 4.47, "range": "1.34 eV, 38% of their mean size (0.24 eV without RPBE)", "signs": "agree"}, "in_rev-vdW-DF2": {"bonded": "Ir to 4 Ir; C to 2 Ir; C to 1 Ir", "bonds_to_the_slab_Å": {"Ir1–Ir(s)": [2.54, 2.57, 2.6, 2.63], "C2–Ir(s)": [2.07, 2.12], "C4–Ir(s)": [2.17]}, "own_bonds_Å": {"C2–C4": 1.5, "Ir1–C6": 2.29, "C4–C6": 1.49, "Ir1–C8": 2.11, "C6–C8": 1.43}, "bader_charge_e": -0.19, "bader_charges_e": {"Ir1": 0.08, "C2": -0.25, "C4": -0.09, "C6": -0.07, "C8": -0.14}, "work_function_eV": {"clean": 5.81, "with_it": 4.9}, "d_band_centre_of_the_bonded_atoms_when_clean_eV": -2.02, "largest_move_of_a_slab_atom_Å": 0.15, "wavenumbers_cm-1": "75 108 120 142 199 227 329 377 427 482 512 595 702 709 836 892 910 932 1016 1090 1113 1163 1214 1352 1425 2852 2949 2989 3031 3069", "poses_and_their_eV_above_it_on_the_structures_mesh": [["Ir to 4 Ir; C to 2 Ir; C to 1 Ir", 0.0], ["Ir to 4 Ir; C to 2 Ir", 0.15], ["Ir to 4 Ir; C to 2 Ir (×2); H to 1 Ir", 0.16], ["Ir to 4 Ir; C to 2 Ir; C to 1 Ir (×2)", 0.23], ["Ir to 4 Ir; C to 2 Ir; C to 1 Ir (×2)", 0.26], ["Ir to 4 Ir; C to 2 Ir; C to 1 Ir", 0.27]], "structure_Å": "Ir1 0.00 0.00 1.74; C2 -3.59 -2.52 1.61; H3 -4.31 -2.52 2.44; C4 -2.16 -2.21 1.95; H5 -1.55 -3.08 2.28; C6 -1.82 -0.98 2.71; H7 -2.62 -0.23 2.75; C8 -0.68 -0.83 3.56; H9 -0.72 -0.08 4.36; H10 -0.07 -1.71 3.79; Ir(s) -1.34 1.46 0.06; Ir(s) -1.39 -1.40 0.09; Ir(s) 1.40 1.46 0.07; Ir(s) 1.40 -1.29 0.07; Ir(s) -4.02 -3.97 0.12; Ir(s) -4.09 -1.29 0.02"}, "run_times": ["a search for a fragment's poses with the learned potential PET-MAD (90 atoms): 1,295 s on 16 vCPUs (Intel Xeon).", "relaxations with a learned potential, and not DFT (90 atoms): 16 s on one shared H100.", "rev-vdW-DF2 relaxation of a slab, 7 runs (80 to 90 atoms): 58 to 605 s each on 16 vCPUs (AMD EPYC, Intel Xeon).", "rev-vdW-DF2 single point on a slab, with a search for lower electronic states, 3 runs (80 to 90 atoms): 29 to 641 s each on 16 vCPUs (AMD EPYC).", "r²SCAN+rVV10 single point on a slab, with a search for lower electronic states, 2 runs (80 to 90 atoms): 193 to 308 s each on 16 vCPUs (AMD EPYC).", "optB88-vdW single point on a slab, with a search for lower electronic states, 2 runs (80 to 90 atoms): 49 to 104 s each on 16 vCPUs (AMD EPYC, Intel Xeon).", "RPBE single point on a slab, with a search for lower electronic states, 2 runs (80 to 90 atoms): 52 to 56 s each on 16 vCPUs (AMD EPYC, Intel Xeon).", "rev-vdW-DF2 force constants of an adsorbate by finite differences in the DFT code, 2 runs (90 atoms): 597 to 904 s each on 16 vCPUs (AMD EPYC)."]}